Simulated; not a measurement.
{"film": "amorphous In–Ga–Zn oxide (In:Ga:Zn = 1:4:1)", "defect": "an oxygen vacancy", "method": "Plane-wave PAW DFT in VASP 6.6.1, with the potentials In_d, Ga_d_GW, Zn, O and H, at 450 eV, in a periodic amorphous cell of about 72 metal atoms, made self-consistent at the one k-point (¼, ¼, ¼). Each run begins with a rough one in PBEsol, which in a charged cell gives a BRMIX warning, as it starts from neutral atoms. Every run is a single point at a structure that r²SCAN relaxed in our DFT code, in a cell that a learned potential had quenched. A defect's structure is a minimum from a search about one site. It needn't be the lowest there, nor its charge the stable one. The cell has one defect for about 100 O, and a uniform background cancels any charge. Its O are matched to the perfect film's by the least movement, which also names any vacant site, and a distance from the defect is from the nearest of that site and its H. The O K edge is the absorption of X-rays by one O's 1s electron, in the dipole approximation, as the mean of three polarisations. The cell is made self-consistent, without spin, with a whole 1s electron or half of one taken from that O and from the cell, in the meta-GGA r²SCAN or LAK. With that density held, the empty levels are found at four special k-points. A line's energy is its level, plus the cost in total energy of the whole hole in the same functional, plus one constant for each method, which puts crystalline ZnO's highest peak at 537.6 eV, the median of seven published spectra, which span 1.1 eV. Lines are Gaussians, 1 eV wide at half height, and there are no vibrations or excitations of a second electron. Everything is for 528 to 548 eV. The edge is where the cross-section first reaches 0.25 Mb, the mean energy is weighted by it, and a peak is a maximum that stands out by 3% of the highest. An initial-state shift is the depth of r²SCAN's 1s level with no hole, less the mean in the perfect cell. For that, the levels of the half of the atoms that lie furthest from the defect are aligned with the perfect cell's. The O is the hydroxyl's, or at a vacancy the one within 4 Å whose level the vacancy changes most, up or down. It's compared with the O at the same site of the perfect film. A film's spectrum would be the mean over all its O. In, Ga and Zn count as bonded to O within 2.65, 2.35 and 2.5 Å, and to H within 2.45, 2.2 and 2.25, and H to O within 1.3.", "film's_making": "The film is modelled by 8 cubic, periodic and stoichiometric cells of 174 atoms, with no surface and no hydrogen of their own. A learned potential cooled each from a melt, at 10 K/ps from 1,900 to 700 K, at no pressure. r²SCAN relaxed the cells to zero pressure, though a cube keeps a shear stress of about 1 GPa, and aged them: it put a vacancy (neutral, and +2) or a proton at each O, or a hydride beside each metal atom, relaxed, undid that and relaxed again, and kept any form that was over 0.04 eV lower with no O–O or metal–metal bond. A wider search can still find lower ones. A sputtered or ALD film isn't made so, and its structure may differ.", "known_errors": "At three sites in r²SCAN with a whole hole, a 3×3×3 mesh in place of the four k-points changed the cross-section by 1% on average, and moved the edge and peaks by at most 0.1 eV, though a faint peak can come or go. No larger cell was tried, and no second code has repeated a spectrum.", "lab_check": "Six measured peaks of crystalline β-Ga₂O₃, In₂O₃ and Mg(OH)₂ were compared with our nearest ones. On the scale that we had fixed beforehand, from the highest peaks of ZnO and MgO, r²SCAN's with a whole hole were 1.0 eV off on average, or 30% of the peaks' spacing, which misses our bar of 15%. That matched different peaks of MgO, so after seeing the spectra we set the scale here on ZnO alone. On it the miss is 0.5 eV (15%) with a whole hole in either functional, which is no fresh test. Half a hole does as well on the oxides, but gives no separate first peak in the hydroxide. The heights weren't checked, and we found no measured spectrum of a film like these or of a defect.", "series": "O K edges: oxygen vacancies in amorphous In–Ga–Zn oxide (In:Ga:Zn = 1:4:1)", "cell": {"name": "cell 4, site 112", "atoms_with_no_defect": "In12 Ga48 Zn12 O102", "side_Å": 12.87, "film's_density_g/cm³": 5.53}, "charge": "0", "metals_about_the_vacant_site_in_the_perfect_film": "Ga2Zn", "atoms_within_4_Å_of_the_defect_or_described_below,_by_their_numbers_in_this_cell,_xyz_in_Å": "the vacant site: 0.00 0.00 0.00; Zn 69: -0.85 -0.30 -0.87; Ga 53: 0.49 1.29 0.46; O 100: 0.23 1.36 2.37; O 153: 2.43 1.27 0.49; O 144: 2.02 -1.14 1.66; O 113: -2.66 -1.00 -0.51; Ga 51: 0.66 -2.31 1.67; O 91: -0.87 -1.47 2.42; O 106: -0.76 -1.97 -2.09; O 126: -0.06 -3.13 0.23; Ga 36: -1.15 0.30 2.95; O 85: 0.02 3.16 0.34; O 134: -0.90 2.02 -2.35; Ga 54: 3.25 -0.42 0.50; O 160: -2.77 0.61 2.12; Ga 50: 0.52 -3.34 -1.63; Ga 27: -3.60 -0.61 0.98; Ga 31: -0.50 3.54 -1.40", "O": "atom 134", "is": "the most changed O within 4 Å", "neighbours_(and_how_many_O_each_metal_has)": "Ga at 1.83 Å (4 O), Ga at 1.99 Å (5 O), Zn at 2.09 Å (4 O)", "from_the_defect_Å": 3.23, "in_the_perfect_film": "Ga at 1.87 Å (4 O), Zn at 2.02 Å (4 O), Ga at 2.15 Å (5 O), Zn at 2.20 Å (4 O)", "moved_from_there_Å": 0.26, "initial-state_shift_in_r²SCAN_eV": -0.22, "of_which_the_change_from_the_perfect_film_eV": -0.59, "absorption_in_the_perfect_film": {"cross-section_in_Mb_at_every_0.5_eV_from_528_eV": {"r²SCAN, whole hole": "0.00 0.00 0.00 0.00 0.00 0.00 0.02 0.06 0.17 0.39 0.61 0.98 1.44 1.53 1.22 1.00 0.77 0.57 0.51 0.47 0.46 0.49 0.56 0.65 0.66 0.59 0.47 0.41 0.41 0.39 0.39 0.41 0.42 0.44 0.43 0.39 0.38 0.37 0.33 0.32 0.33", "r²SCAN, half a hole": "0.00 0.00 0.00 0.00 0.00 0.01 0.03 0.09 0.20 0.32 0.47 0.78 1.26 1.45 1.35 1.38 1.16 0.84 0.65 0.60 0.61 0.65 0.73 0.75 0.77 0.74 0.64 0.56 0.51 0.49 0.49 0.51 0.52 0.51 0.48 0.47 0.45 0.40 0.37 0.37 0.39", "LAK, whole hole": "0.00 0.00 0.00 0.00 0.00 0.00 0.02 0.08 0.21 0.44 0.70 1.11 1.47 1.44 1.13 0.90 0.64 0.50 0.49 0.44 0.42 0.45 0.54 0.65 0.66 0.57 0.45 0.39 0.39 0.38 0.39 0.40 0.40 0.43 0.43 0.40 0.38 0.35 0.32 0.31 0.33"}, "peaks_in_eV_(and_Mb)": {"r²SCAN, whole hole": "534.3 (1.56), 539.7 (0.67), 544.6 (0.45)", "r²SCAN, half a hole": "534.4 (1.45), 540.1 (0.78)", "LAK, whole hole": "534.2 (1.52), 539.8 (0.67), 544.7 (0.44)"}, "edge_eV": {"r²SCAN, whole hole": 532.2, "r²SCAN, half a hole": 532.21, "LAK, whole hole": 532.1}, "mean_energy_eV": {"r²SCAN, whole hole": 538.47, "r²SCAN, half a hole": 538.76, "LAK, whole hole": 538.4}}, "absorption_with_the_defect": {"cross-section_in_Mb_at_every_0.5_eV_from_528_eV": {"r²SCAN, whole hole": "0.00 0.00 0.00 0.00 0.00 0.02 0.08 0.18 0.31 0.45 0.76 1.15 1.32 1.19 0.97 0.74 0.63 0.62 0.56 0.52 0.52 0.54 0.56 0.55 0.54 0.52 0.49 0.46 0.43 0.41 0.41 0.45 0.53 0.53 0.45 0.41 0.36 0.33 0.32 0.32 0.33", "r²SCAN, half a hole": "0.00 0.00 0.00 0.00 0.01 0.05 0.10 0.16 0.25 0.40 0.66 1.05 1.32 1.24 1.13 1.00 0.83 0.73 0.68 0.68 0.70 0.72 0.68 0.65 0.67 0.68 0.63 0.56 0.53 0.51 0.52 0.57 0.62 0.59 0.54 0.47 0.41 0.39 0.38 0.38 0.37", "LAK, whole hole": "0.00 0.00 0.00 0.00 0.00 0.02 0.10 0.21 0.33 0.50 0.86 1.19 1.25 1.07 0.88 0.68 0.61 0.59 0.50 0.47 0.48 0.52 0.56 0.55 0.52 0.50 0.48 0.45 0.42 0.41 0.41 0.45 0.52 0.52 0.45 0.41 0.36 0.32 0.31 0.31 0.33"}, "peaks_in_eV_(and_Mb)": {"r²SCAN, whole hole": "534.0 (1.32), 539.1 (0.56), 544.2 (0.55)", "r²SCAN, half a hole": "534.0 (1.32), 538.4 (0.72), 540.3 (0.69), 544.0 (0.62)", "LAK, whole hole": "533.8 (1.26), 539.1 (0.56), 544.2 (0.54)"}, "edge_eV": {"r²SCAN, whole hole": 531.77, "r²SCAN, half a hole": 531.98, "LAK, whole hole": 531.69}, "mean_energy_eV": {"r²SCAN, whole hole": 538.5, "r²SCAN, half a hole": 538.75, "LAK, whole hole": 538.46}}, "change_from_the_perfect_film_eV": {"edge": {"r²SCAN, whole hole": -0.42, "r²SCAN, half a hole": -0.23, "LAK, whole hole": -0.42}, "mean energy": {"r²SCAN, whole hole": 0.03, "r²SCAN, half a hole": 0.0, "LAK, whole hole": 0.06}}, "run_times": ["r²SCAN ground state, with core levels and field gradients, in VASP, 2 runs (173 to 174 atoms): 909 to 1,096 s each on 16 vCPUs (AMD EPYC, Intel Xeon).", "r²SCAN single point with a core hole, and its absorption at that density, in VASP, 2 runs (173 to 174 atoms): 2,026 to 2,501 s each on 16 vCPUs (Intel Xeon).", "r²SCAN single point with half a core hole, and its absorption at that density, in VASP, 2 runs (173 to 174 atoms): 1,761 to 2,727 s each on 16 vCPUs (AMD EPYC).", "LAK single point with a core hole, and its absorption at that density, in VASP, 2 runs (173 to 174 atoms): 1,938 to 2,714 s each on 16 vCPUs (AMD EPYC, Intel Xeon).", "LAK ground state, with core levels and field gradients, in VASP, 2 runs (173 to 174 atoms): 936 to 1,292 s each on 16 vCPUs (AMD EPYC, Intel Xeon)."]}